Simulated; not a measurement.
{"formula": "Sr2PtAl", "space_group": "Amm2", "property": "Bader charges", "method": {"name": "r²SCAN, with Bader's analysis of the density", "program": "our DFT code", "known_error": "In our tests on over 100 crystals, our DFT code's and VASP's mean charges of an element differed by 0.01 e in the median, and by about 0.3 e at most, in perchlorates, where our DFT code's match a calculation with all the electrons."}, "notes": ["A Bader charge is not an oxidation state: in a salt it's usually smaller, and in an alloy it also counts how the atoms share the space.", "Our own script averages the atoms' charges, and gives any maximum of the density on a bond between two like atoms of a non-metal or metalloid to those atoms.", "Electrons between the atoms, as in an electride, count as an atom's unless the density has a maximum there.", "The values leave out spin–orbit coupling."], "caution": "The crystal's structure or ground state is in some doubt; see the notes after the results.", "structure": {"cell": {"a": 4.366, "b": 4.824, "c": 11.393}, "sites": [["Sr", "2a", 0, 0, 0], ["Sr", "2b", 0.5, 0, 0.2902], ["Pt", "2a", 0, 0, 0.6989], ["Al", "2b", 0.5, 0, 0.5995]], "relaxed_in": "r²SCAN", "starting_structure": "a calculated one from the Alexandria database"}, "values": {"mean_charges_e": {"Sr": 1.29, "Pt": -2.74, "Al": 0.17}, "mean_basin_volumes_Å3": {"Sr": 22.9, "Pt": 46.2, "Al": 27.9}}, "ground_state": {"method": "r²SCAN", "program": "our DFT code", "energy_above_hull_meV_per_atom": 72, "magnetic_order": "none"}, "notes_on_the_results": {"notes": ["The remaining notes are on the crystal's structure and ground state.", "Another structure of this formula, one from Alexandria in space group Cm, lies 50 meV per atom below the crystal."]}, "run_times": {"this_property": ["Our DFT code, r²SCAN single point with Bader charges (4 atoms, 1,760 k-points): 47 s on 4 vCPUs (Intel Xeon)."]}}